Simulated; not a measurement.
{"formula": "YPtSb", "space_group": "F-43m", "property": "dielectric response", "method": {"name": "r²SCAN perturbation theory, at 0 K", "program": "dft"}, "notes": ["In our tests on crystals that have gaps under 1.5 eV and no Pb or Bi, the electronic permittivity was up to 40% off.", "The indices and the reflectance, at normal incidence, hold well below the gap and above the vibrations, and the polarisability is by Clausius and Mossotti's relation.", "The listed frequencies are harmonic, at Γ and transverse, with each degenerate set given once. Stability away from Γ wasn't calculated.", "The static permittivity is for a cell that keeps its shape, so it leaves out any part from a piezoelectric strain.", "The remaining notes are on the crystal's structure and ground state.", "The ground state's two gaps alone don't show whether spin–orbit coupling has inverted the bands.", "With spin–orbit coupling a gap in r²SCAN is usually too narrow, unless the bands are inverted, so it needn't be nearer the real one than the gap without."], "caution": "Some of these results are doubtful; see the notes after them.", "structure": {"cell": {"a": 6.585}, "sites": [["Y", "4a", 0, 0, 0], ["Pt", "4c", 0.25, 0.25, 0.25], ["Sb", "4b", 0.5, 0.5, 0.5]], "relaxed_in": "r²SCAN", "starting_structure": "a measured one from the Crystallography Open Database"}, "values": {"static_permittivity": 19.3, "electronic_permittivity": 17.9, "ionic_permittivity": 1.45, "refractive_index": 4.23, "principal_refractive_indices": [4.23, 4.23, 4.23], "birefringence": 0.0, "reflectance_below_the_gap": 0.381, "electronic_polarisability_Å3_per_formula_unit": 14.5, "static_permittivity_tensor": [[19.3, 0, 0], [0, 19.3, 0], [0, 0, 19.3]], "electronic_permittivity_tensor": [[17.9, 0, 0], [0, 17.9, 0], [0, 0, 17.9]], "born_charges_e": [{"site": "Y", "mean": 1.73}, {"site": "Pt", "mean": -1.87}, {"site": "Sb", "mean": 0.14}], "infrared_active_frequencies_cm-1": [125, 184], "permittivity_that_each_adds": [0.73, 0.72], "other_optical_frequencies_cm-1": [], "highest_polar_longitudinal_frequency_cm-1": 187}, "ground_state": {"method": "r²SCAN", "program": "dft", "energy_above_hull_meV_per_atom": 0, "magnetic_order": "none"}, "notes_on_the_results": {"notes": ["The k-mesh may be coarse for the vibrations. It wasn't refined further, since a small error in their forces would change the static permittivity by under 4%.", "The least direct gap is only 0.46 eV in r²SCAN, whose gaps are usually too narrow, so the electronic permittivity and the figures that follow from it may be too large. In our tests r²SCAN's ε∞ was 7% above measurement in GaAs, but 29% in Cu₂O, whose band edge has d states.", "Of the 1.45 that the ions add to the mean permittivity, 0.73 comes from the vibration at 125 cm⁻¹ (kinetic energy 52% Sb and 46% Pt) and 0.72 from that at 184 cm⁻¹ (76% Y and 18% Sb). The polar vibrations' mean frequency, weighted by what each adds and taken over inverse squares, is 146 cm⁻¹.", "The lowest optical vibration's kinetic energy is 52% Sb and 46% Pt, and the highest one's 76% Y and 18% Sb.", "Spin–orbit coupling may invert the bands, and these values, which leave it out, could then be far off.", "The remaining notes are on the crystal's structure and ground state.", "Without spin–orbit coupling, a narrow gap in r²SCAN of a compound of Sb, Te, Hg or Tl can be too wide as well as too narrow."], "on_the_method": {"known_error": "In our tests against measurements, in r²SCAN, electronic permittivities over 5, in transition metals' compounds, were typically 16% too high (12 crystals), and static ones under 20 in those compounds were 13% off (10, mostly measured at room temperature)."}}, "run_times": {"this_property": ["r²SCAN DFPT Γ-point phonons, permittivity and Born charges with their ground state (3 atoms, 8×8×8 k-mesh, 8×8×8 k-mesh for the density and further k-points of its own for the field's response): 38 s on 4 vCPUs (AMD EPYC)."]}}